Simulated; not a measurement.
{"formula": "Ba2HfSnO6", "space_group": "Fm-3m", "property": "Seebeck coefficient against doping and temperature", "of": {"carriers": "electrons"}, "method": {"name": "Boltzmann equation at a constant relaxation time, on HSE06's bands with spin–orbit coupling, as our own script fitted them to its levels and r²SCAN's", "program": "The DFT code and BoltzTraP2 26.3.1", "known_error": "In our only tests with gaps over 1 eV in r²SCAN, on three oxides and TiCoSb, whose gaps reach 2.2 eV, it fell short of all 14 measured coefficients, typically by a third."}, "notes": ["BoltzTraP2 interpolated the bands from 70 k-points that symmetry leaves distinct, and misses further points near the edges by about 1 meV.", "Each mass is that of one parabolic band with as many electrons and the same conductivity or Seebeck coefficient.", "While one sign of carrier conducts, the coefficient depends on how the relaxation time changes with energy, and not on its length. The second set of values has scattering in proportion to the density of states, which in doped crystals missed measurements by more, nearly always falling short, and sometimes had the wrong sign.", "Doping only moves the Fermi level in the static crystal's bands, which is crude at 10²¹ per cm³. Phonon drag and polarons are left out, and whether the crystal can be so doped or so heated isn't calculated.", "The remaining notes are on the crystal's structure and ground state.", "The gap in r²SCAN is typically 20 to 30% too narrow, by our tests."], "values": {"net_doping_per_cm3": [1e+18, 1e+19, 1e+20, 1e+21], "seebeck_coefficient_microvolt_per_K": {"300 K": [-364, -178, -68, -34], "600 K": [-473, -282, -145, -67], "900 K": [-566, -372, -209, -97]}, "seebeck_coefficient_with_scattering_by_density_of_states_microvolt_per_K": {"300 K": [-314, -135, -3, -12], "600 K": [-399, -206, -42, -19], "900 K": [-456, -261, -87, -23]}, "conductivity_over_relaxation_time_1e18_per_ohm_m_s": {"300 K": [0.076, 0.75, 6.8, 52], "600 K": [0.072, 0.71, 6.5, 51], "900 K": [0.065, 0.65, 6.1, 48]}, "fermi_level_above_the_conduction_band_bottom_eV": {"300 K": [-0.04, 0.03, 0.19, 0.47], "600 K": [-0.15, -0.02, 0.16, 0.46], "900 K": [-0.28, -0.1, 0.12, 0.43]}, "conductivity_mass_in_electron_masses": {"300 K": [0.37, 0.38, 0.41, 0.54], "600 K": [0.39, 0.4, 0.43, 0.56], "900 K": [0.43, 0.43, 0.46, 0.59]}, "seebeck_mass_in_electron_masses": {"300 K": [0.36, 0.37, 0.5, 1.1], "600 K": [0.43, 0.44, 0.62, 1.2], "900 K": [0.58, 0.6, 0.75, 1.2]}, "highest_power_factor_over_relaxation_time_1e10_W_per_m_K2_s": {"300 K": 7.4, "600 K": 24, "900 K": 46}, "doping_at_that_power_factor_per_cm3": {"300 K": 4e+20, "600 K": 6e+20, "900 K": 8e+20}, "seebeck_coefficient_at_that_power_factor_microvolt_per_K": {"300 K": -55, "600 K": -89, "900 K": -110}, "with_a_coefficient_of_at_least_100_microvolt_per_K": {"highest_power_factor_over_relaxation_time_1e10_W_per_m_K2_s": {"300 K": 2.5, "600 K": 24}, "doping_at_that_power_factor_per_cm3": {"300 K": 2e+19, "600 K": 4e+20}, "seebeck_coefficient_at_that_power_factor_microvolt_per_K": {"300 K": -130, "600 K": -101}}, "gap_of_these_bands_eV": 5.83}, "structure": {"cell": {"a": 8.304}, "sites": [["Ba", "8c", 0.25, 0.25, 0.25], ["Hf", "4a", 0, 0, 0], ["Sn", "4b", 0.5, 0.5, 0.5], ["O", "24e", 0.2505, 0, 0]], "relaxed_in": "r²SCAN", "starting_structure": "a calculated one from the Alexandria database"}, "ground_state": {"method": "r²SCAN", "program": "dft", "energy_above_hull_meV_per_atom": 0, "magnetic_order": "none"}, "notes_on_the_results": {"notes": ["The bands are r²SCAN's, corrected by a fit to HSE06's own levels at 44 k-points. Near the edges the fit misses a point that is left out of it by about 3 meV, on average.", "The bands have a gap of 5.83 eV, against a gap of 4.85 eV in r²SCAN with spin–orbit coupling.", "Within 0.3 eV of their bottom, the conduction bands have minima at Γ (one valley) and at X (3 valleys, 0.23 eV higher). Valleys with a barrier of under 15 meV between them count as one.", "The highest power factor is sought among the dopings of 10¹⁷ to 10²¹ per cm³ that give the coefficient the carriers' own sign, and leave the Fermi level within 0.5 eV of the gap. At 300 and 600 K its coefficient is under 100 μV/K in size, so the carriers' own conduction of heat would leave a poor thermoelectric."]}, "run_times": {"this_property": ["r²SCAN+SOC single point with band energies, 4 runs (10 atoms, 4×4×4 k-mesh): from 10 s (bands at 6 k-points) to 23 s (bands at 20 k-points) on 4 vCPUs (AMD EPYC), summing to 61 s.", "r²SCAN+SOC single point with band energies (10 atoms, 4×4×4 k-mesh, bands at 58 k-points): 15 s on 16 vCPUs (AMD EPYC).", "Gaussian-process model of a hybrid's correction to the bands, 3 runs: 1 to 2 s each on 4 vCPUs (Intel Xeon), summing to 4 s.", "HSE06+SOC single point with band energies, 2 runs (10 atoms, 3×3×3 k-mesh, light settings): 44 s (bands at 18 k-points) and 49 s (bands at 22 k-points) on 16 vCPUs (AMD EPYC).", "BoltzTraP2, band interpolation and Boltzmann transport (10 atoms, 15 bands, 70 irreducible k-points): 7 s on 4 vCPUs (Intel Xeon).", "BoltzTraP2, band interpolation and search for valleys (10 atoms, 15 bands, 70 irreducible k-points): 3 s on 4 vCPUs (Intel Xeon).", "Together these used 34 vCPU-minutes."]}}